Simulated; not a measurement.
{"property": "adsorption energy", "adsorbate": "ZrCl4", "adsorbate_name": "zirconium tetrachloride", "adsorbate_formula": "Cl4Zr", "surface": "bare α-MoO₃(010)", "series": ["Adsorption of the compounds MCl4 on bare α-MoO₃(010), changing the central atom M", "Adsorption of ZrCl4 on bare oxides, changing the oxide"], "definition": "The energy of the slab with one adsorbate, less those of the relaxed clean slab and the free adsorbate, so that a negative one means binding. It has no zero-point, thermal or spin–orbit term.", "method": "Plane-wave PAW DFT, with a dipole correction and Gaussian smearing of 0.01 eV, extrapolated to none. r²SCAN+rVV10 relaxed the slabs at a cutoff of 570 eV with a shifted 2×2 mesh. rev-vdW-DF2, RPBE-D3, HSE06-D3 and ωB97M-V are self-consistent single points on those structures, at 510 eV (570 for ωB97M-V). D3 is the dftd3 library's, with zero damping for RPBE and Becke–Johnson damping for HSE06. The free adsorbate is in a box, at Γ. The DFT code's cutoffs are the middle of a smooth edge, and its single points have its search for lower electronic states. The slab's runs have no spin, and that with the adsorbate was tested for a magnetic state.", "slab": "The slab was cut from the bulk crystal, with one double layer of octahedra, of which the lower Mo and two in three of their O are held. Its cell has 54 O and 18 Mo, and one adsorbate on one side, which is 0.77 per nm².", "search": "The learned potential PET-MAD with D3 and another learned potential proposed poses from 208 starts and 48 further moves. DFT took a few steps in 9 trials, and went on to relax 5. The search was for the whole molecule, and didn't look for its reactions, whose products may lie much lower. Starts were put in contact, so a barrier may lie between the gas and a structure here.", "known_errors": "Against 25 measured energies of small molecules on bare MgO, TiO₂ and ZnO, r²SCAN+rVV10 passed our check. It missed them by 0.12 eV on average (20% of their mean), always binding too strongly, and changes between like cases by 0.08 eV (23%). The other methods' errors in the energies were 9% in rev-vdW-DF2, 17% in RPBE-D3, 24% in HSE06-D3 and 19% in ωB97M-V. None of those adsorbates had Cl or Zr, so this case counts as unchecked. In 76 adsorptions of molecules on silicon and, less often, its oxide and nitride, mostly weak ones, the mean differences from our values corrected to CCSD(T) were 8% (0.05 eV) for r²SCAN+rVV10, 10% for rev-vdW-DF2, 12% for ωB97M-V, 15% for RPBE-D3 and 17% for HSE06-D3. In 70 random cases, two searches that were at least as thorough as this one differed by over 0.05 eV in five (by up to 1.2 eV, or about 50%), and in a sixth only one of them found a minimum with the molecule whole. So a lower structure is missed in a few per cent or more. In 25 cases, 1.3 to 2 times the area moved the energy by 0.02 eV on average (1%), and 0.19 at most. In 27 cases on nine crystalline faces, a slab half as thick again moved it by 0.01 eV on average (1%) and 0.08 at most, but on rutile TiO₂(110) the thickness moved it by up to 0.3 eV (12%).", "notes": ["The face's indices are those of the setting Pbnm. The slab is one sheet, which is too thin for a step that removes Mo."], "adsorption_energy_eV": {"r²SCAN+rVV10": -0.62, "rev-vdW-DF2": -0.45, "RPBE-D3": -0.43, "HSE06-D3": -0.69, "ωB97M-V": -0.62}, "agreement": "The 5 functionals agree on the sign. They span 0.26 eV, or 42% of r²SCAN+rVV10's value.", "log10_of_the_desorption_rate_per_s": {"about": "Only an estimate, which takes the binding energy for the barrier. Its prefactor of 1e16 per second is assumed, and could be off by two or three powers of ten. Each 0.1 eV of error in the energy is about another, and r²SCAN+rVV10 mostly binds too strongly, so the true rate is probably higher, and may lie outside the range. A reaction may come first.", "150 °C": {"r²SCAN+rVV10": 9, "range_over_the_functionals": [8, 11]}, "300 °C": {"r²SCAN+rVV10": 11, "range_over_the_functionals": [10, 12]}}, "in_r²SCAN+rVV10": {"geometry": {"about": "A bond here is a distance within 0.4 Å of the sum of two covalent radii, or 0.3 Å with H.", "binding": "Its Zr is bonded to 1 O of the surface.", "bonds_to_the_surface": {"adsorbate Zr (which had bonds to 4 Cl) to surface O (which had bonds to 1 Mo)": {"ang": [2.41], "bond_index_ICOBI": [0.21]}}, "height_of_its_lowest_Cl_over_the_outermost_O_ang": 1.59, "its_most_changed_bonds_free_and_adsorbed_ang": {"Zr–Cl": [[2.323, 2.356], [2.323, 2.354], [2.323, 2.345], [2.324, 2.324]]}, "largest_move_in_the_slab_but_for_H_ang": {"O": 0.11}, "shortest_distance_to_its_periodic_images_ang": 7.75}, "parts_of_the_energy_eV": {"straining_the_slab": 0.07, "straining_the_adsorbate": 0.18, "joining_the_two_in_those_shapes": -0.87}, "rVV10's_term_within_the_whole_eV": -0.38, "bader_charges_e": {"net_on_the_adsorbate's_atoms": 0.06, "at_its_closest_bonds_before_and_after": {"adsorbate Zr (which had bonds to 4 Cl)": [2.35, 2.4], "surface O (which had bonds to 1 Mo)": [-0.7, -0.86]}}, "dipole_of_the_free_adsorbate_debye": 0.01, "shift_of_the_vacuum_level_on_adsorption_eV": 0.47, "vibrations": {"about": "Harmonic and unscaled. The slab is fixed but for atoms bonded to the adsorbate (unless 6.5 or more times as heavy as their partner), so some modes are partly the slab's. The zero-point change is with all of it fixed. The adsorbed list has only modes with over 12% of their kinetic energy on the adsorbate, so it may lack the Zr–O stretching against the surface, in which mostly the slab's lighter atom moves. Modes against the surface are rough, and those under 100 cm⁻¹ aren't listed.", "free_per_cm": [425, 423, 422, 373, 105, 104, 104], "adsorbed_per_cm": [405, 404, 395, 356, 128, 121, 120, 102, 100], "change_of_zero_point_energy_on_adsorption_eV": 0.02}, "other_relaxed_structures": [{"binding": "Its Zr is bonded to 2 O of the surface.", "closest_bonds": ["adsorbate Zr (which had bonds to 4 Cl) to surface O (which had bonds to 1 Mo), 2.55 Å", "adsorbate Zr (which had bonds to 4 Cl) to surface O (which had bonds to 1 Mo), 2.58 Å"], "energy_from_the_same_zero_eV": -0.49}], "structure": {"about": "In Å, from the slab's nearest atom, with z along the outward normal.", "cell_ang": [[11.036, 0.0, 0.0], [0.0, 11.71, 0.0], [0.0, 0.0, 27.0]], "adsorbate": ["Zr -0.64 0.01 2.32", "Cl -1.69 -1.97 1.61", "Cl 1.70 0.00 2.52", "Cl -1.67 1.99 1.57", "Cl -1.27 0.04 4.56"], "nearest_atoms_of_the_slab": ["O 0.00 0.00 0.00", "O 0.12 3.99 -0.03", "O 0.11 -3.96 -0.03", "O -3.68 3.96 -0.01", "O -3.68 -3.92 -0.02", "O -3.73 0.01 -0.02", "O 3.77 0.02 -0.02", "O 0.04 1.90 -1.87", "O 0.04 -2.00 -1.86", "O -3.63 1.91 -1.89"]}}, "orbital_levels_from_the_vacuum_eV": {"about": "A thin slab's edges differ from a thick crystal's, and may be those of either face. An empty level within 1.2 eV of the vacuum is left out.", "r²SCAN+rVV10": {"clean_slab_over_the_whole_zone": {"highest_filled": -8.9, "lowest_empty": -6.58}, "free_adsorbate": {"highest_filled": -8.67, "lowest_empty": -3.37}, "clean_slab_on_the_mesh": {"highest_filled": -9.01, "lowest_empty": -6.4}, "with_the_adsorbate_on_the_mesh": {"highest_filled": -8.53, "lowest_empty": -6.87, "shares_of_those_on_the_adsorbate": [0.97, 0.0]}}, "HSE06": {"clean_slab_over_the_whole_zone": {"highest_filled": -9.62, "lowest_empty": -6.35}, "free_adsorbate": {"highest_filled": -9.3, "lowest_empty": -3.11}, "clean_slab_on_the_mesh": {"highest_filled": -9.74, "lowest_empty": -6.15}, "with_the_adsorbate_on_the_mesh": {"highest_filled": -9.13, "lowest_empty": -6.67, "shares_of_those_on_the_adsorbate": [0.97, 0.0]}}}, "runs_below": "They are those on the slab with its adsorbate, and any that ran out of memory. The references' had like inputs, and are left out with their warnings. The first steps were stopped after six on purpose, which the DFT code can call a failure.", "run_times": ["relaxations with a learned potential, and not DFT (77 atoms): 26 s on one shared H100.", "search for poses with the learned potential PET-MAD-S 1.6.0 and D3 (77 atoms): 834 s on 16 vCPUs (AMD EPYC).", "r²SCAN+rVV10 first steps from several poses in the DFT code, 3 runs (77 atoms): 124 to 519 s each on 8 vCPUs (AMD EPYC).", "r²SCAN+rVV10 relaxation, 2 runs (77 atoms): 112 to 199 s each on 8 vCPUs (AMD EPYC).", "r²SCAN+rVV10 forces at displaced structures, for vibrations, in the DFT code (77 atoms): 1,601 s on 8 vCPUs (AMD EPYC).", "r²SCAN+rVV10 single point, 3 runs (77 atoms): 354 to 856 s each on 8 vCPUs (AMD EPYC, Intel Xeon).", "rev-vdW-DF2 and RPBE single points (77 atoms): 121 s on 8 vCPUs (Intel Xeon).", "HSE06 single point (77 atoms): 1,018 s on 8 vCPUs (AMD EPYC).", "run in the DFT code that needed more memory: 1,328 s on 8 vCPUs (AMD EPYC).", "ωB97M-V single point (77 atoms): 1,487 s on 16 vCPUs (AMD EPYC)."]}